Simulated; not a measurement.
{"formula": "BaMgTe2O7", "space_group": "Ama2", "property": "point defect", "of": {"defect": "S on O's site", "site": ["O", "8c", 0.0057, 0.1439, 0.6879]}, "method": {"name": "HSE06 supercell at one k-point, with the atoms held where r²SCAN left them after a search in PBEsol, and corrected for its size", "program": "VASP 6.6.1, with our DFT code for the band gap and the permittivities, and pydefect 0.10.1 for the correction"}, "notes": ["An electron that might trap itself beside it wasn't sought. Only the nearest neighbours are listed, so longer bonds may be left out.", "The remaining notes are on the crystal's structure and ground state.", "The gap in r²SCAN is typically 20 to 30% too narrow, by our tests."], "caution": "Some of these results are doubtful; see the notes after them.", "structure": {"cell": {"a": 5.579, "b": 15.279, "c": 7.324}, "sites": [["Ba", "4b", 0.25, 0.2088, 0], ["Mg", "4b", 0.25, 0.1175, 0.4856], ["Te", "4b", 0.25, 0.4221, 0.7383], ["Te", "4b", 0.25, 0.4263, 0.2553], ["O", "4a", 0, 0, 0.125], ["O", "4b", 0.25, 0.364, 0.4975], ["O", "4b", 0.25, 0.4857, 0.9641], ["O", "8c", 0.0057, 0.1439, 0.6879], ["O", "8c", 0.0061, 0.3444, 0.8089]], "relaxed_in": "r²SCAN", "starting_structure": "a measured one from the Crystallography Open Database"}, "values": {"host_band_gap_eV": 3.81, "stable_charges": null, "transition_levels": [{"charges": "+2/0", "above_valence_band_eV": 1.69, "below_conduction_band_eV": 2.13}, {"charges": "0/-2", "above_valence_band_eV": null, "below_conduction_band_eV": null}]}, "ground_state": {"method": "r²SCAN", "program": "our DFT code", "energy_above_hull_meV_per_atom": 0, "magnetic_order": "none"}, "notes_on_the_results": {"notes": ["Charges from +2 to −2 were calculated, in a supercell of 88 atoms whose images lie 10.1 Å apart. There, at one mean-value k-point, away from Γ, VASP relaxed 19 defect structures with PBEsol, and then, with r²SCAN, the best at each charge that the defect held. A relaxation stops, often at its first step in the second functional, once it is predicted to gain under 4 meV more in the first or 8 meV in the second, and that gain is counted. One that runs out of steps may have up to 50 meV left. The size correction (after Kumagai and Oba) uses a static permittivity of 9.1 to 18.9 by axis. Of three sites it is on the one that is lowest at a charge of 0, by 0.13 and 0.20 eV in PBEsol. Its other charges were started only there, and on another site its levels may differ. Of the five sites that O has, only three were calculated.", "VASP then ran HSE06 on five of the defect's structures and on the perfect cell, with the atoms held. Those are the states that were stable in r²SCAN or might become so, and the hybrid hasn't tested any other charge. The valence-band top is the perfect cell's highest level, moved by r²SCAN's step from its k-point to the true top, and the gap of 3.8 eV is HSE06's by our DFT code. These values leave out spin–orbit coupling, which hardly changes the ground state's gap.", "The study in r²SCAN has these doubts. At a charge of −2, but for the move of the conduction-band bottom to HSE06's, electrons are bound hardly more deeply than in the perfect crystal, if at all, and may lie on the host. So that charge isn't counted. Whether a charge more negative than 0 is stable isn't known, since that turns on an energy that this method can't give. The hybrid ran only on its structures, so a level beside a charge of −2 isn't settled here either.", "As the Fermi level rises through the gap, the defect's charge seems to go from +2 to 0, then −2. (+2/0) lies 1.69 eV above the valence-band top and 2.13 eV below the conduction-band bottom. It takes more than one electron at once (negative U), and there the charge +1 lies 0.52 eV higher. (0/−2) isn't settled, and came out 3.02 eV above the valence-band top and 0.79 eV below the conduction-band bottom. It takes more than one electron at once (negative U), and there the charge −1 lies 0.48 eV higher.", "Counting from the valence-band top, the study from r²SCAN's energies, in the same gap, has (+2/0) at 1.71 eV; (0/−2) at 3.11 eV. Not all of that study's levels are settled.", "At a charge of 0, it has 1 Te at 2.25 Å, 1 Mg at 2.37 Å and 1 O at 2.70 Å, where O had 1 Te at 1.85 Å, 1 Mg at 2.05 Å and 1 O at 2.73 Å, and lies 0.3 Å off the site. At a charge of −2, it has 1 Te at 2.26 Å and 1 Mg at 2.43 Å, where O had 1 Te at 1.85 Å and 1 Mg at 2.05 Å, and lies 0.5 Å off the site, and one O atom has moved 0.8 Å off its site. At a charge of +2, it has 1 O at 1.66 Å, where O had 1 Te at 1.85 Å and 1 Mg at 2.05 Å (of which 1 Mg is now 2.58 Å away and 1 Te is now 2.43 Å away), and lies 0.7 Å off the site.", "HSE06 often makes so wide a gap too narrow, by a few tenths of an eV or, in the widest, by over 2 eV, so levels may lie further from one edge or both than is given, and one just inside the true gap may be missed."], "on_the_method": {"known_error": "This sort of defect wasn't checked systematically, but donors' levels deeper than 0.1 eV were 0.3 eV from measured ones on average, and anion vacancies' 0.5 eV."}}, "run_times": {"this_property": ["Our DFT code, r²SCAN single point (22 atoms, 36 k-points): 17 s on 4 vCPUs (AMD EPYC).", "Our DFT code, HSE06 single point with band energies (22 atoms, 36 k-points, bands at 1 k-point): 2.0 min on 16 vCPUs (AMD EPYC).", "Our DFT code, r²SCAN single point with band energies (22 atoms, 64 k-points, bands at 4 k-points): 23 s on 4 vCPUs (AMD EPYC).", "Our DFT code, r²SCAN DFPT Γ-point phonons, permittivity and Born charges with their ground state (22 atoms, 48 k-points, further k-points of its own for the field's response): 2.4 min on 16 vCPUs (AMD EPYC).", "pydefect, finite-size charge corrections, 22 runs: 2 to 4 s each on 4 vCPUs, summing to 57 s.", "Its runs, timed or not, include those on the perfect crystal, and the semilocal search for the defect's structures."]}}